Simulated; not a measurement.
{"title": "C₃H₈(g) → CH(CH₃)₂* + H*, at an atom of a step's edge and a top atom bonded to it (bare C and bare Si) on otherwise H-covered 4H-SiC(0001) with bilayer steps", "sort": "dissociative adsorption", "process": "epitaxy on 4H-SiC from the vapour, or its doping, pretreatment or contamination", "equation": "C₃H₈(g) → CH(CH₃)₂* + H*", "surface": "H-covered 4H-SiC(0001) with bilayer steps: the face that ends in Si, with a strip of the top bilayer, four zigzag chains wide, that runs along ⟨11-20⟩ and repeats every eight. The slab is two atomic layers thinner between the strips. The site is at the edge that ends in atoms with one dangling bond each. At the other edge, a top atom of Si is bonded to the lower terrace, and one of C bears two H. The terraces are far narrower than an off-axis wafer's, and only one of the polytype's two sorts of bilayer is on top. Each dangling bond bears H, except at the reacting site. The site is an atom of a step's edge and a top atom bonded to it (C and Si), which are bare. What it costs to uncover a site isn't counted. In the equation, * marks a group on the surface.", "molecules": ["propane"], "series": [{"series": "dissociative adsorption, as the site changes (reaction: C₃H₈(g) → CH(CH₃)₂* + H*; crystal: 4H-SiC; face: (0001) with bilayer steps; cover of the other sites: H)", "what_changes": "the site", "here": "at an atom of a step's edge and a top atom bonded to it (bare C and bare Si)"}, {"series": "dissociative adsorption, as the reaction changes (crystal: 4H-SiC; face: (0001) with bilayer steps; cover of the other sites: H; at an atom of a step's edge and a top atom bonded to it (bare C and bare Si))", "what_changes": "the reaction", "here": "C₃H₈(g) → CH(CH₃)₂* + H*"}, {"series": "dissociative adsorption, as the face changes (reaction: C₃H₈(g) → CH(CH₃)₂* + H*; crystal: 4H-SiC; cover of the other sites: H; site: an atom of a step's edge and a top atom bonded to it)", "what_changes": "the face", "here": "(0001) with bilayer steps, at an atom of a step's edge and a top atom bonded to it (bare C and bare Si)"}], "method": {"slab": "The slab has 6 atomic layers, and was built at the bulk's r²SCAN+rVV10 lattice constants. Its lowest two layers are held, as is the underside's ending of H. The top's reconstruction and cover were chosen, and weren't tested against others. For this record DFT relaxed all but the 96 held atoms of the slab's 222 (Si₈₀C₈₀H₆₂), in a periodic cell of 12.30 by 21.30 Å at 90° (2.62 nm²) that is 25 Å high.", "dft": "Plane-wave PAW DFT in our DFT code, with a cutoff of 510 eV (around which the plane waves fade out), the single k-point (0.25, 0.25), Gaussian smearing of 0.02 eV and a dipole correction. Each gas is one molecule in a box, at the same cutoff. Structures were converged on r²SCAN+rVV10's own forces, to 0.03 eV/Å unless a doubt says otherwise, by our optimiser, in which a learned potential only chooses the next point. Each energy is then a single point with a search for lower electronic states, magnetic ones included. The values in HSE06-D3(BJ), rev-vdW-DF2, RPBE and ωB97M-V are such single points on r²SCAN+rVV10's structures, and not those methods' own minima or saddles. RPBE has no dispersion term, so can put a state that dispersion binds, as it does a large adsorbed molecule, far too high.", "search": "Paths were searched with the potential PET-MAD (PET-MAD-S 1.6, learned from r²SCAN without spin), with D3(BJ) added. From 2 choices of reacting atoms it relaxed 112 poses with the bonds half made, tried to climb from 17 of them to saddles, and drove the bonds from 10 other starts, and found 20 paths, repeats included. The choices were of these sorts: CH(CH₃)₂ goes to the C atom and H to the Si atom; CH(CH₃)₂ goes to the Si atom and H to the C atom. 2 of the lowest paths were then tried in DFT. The record gives one that runs downhill from the gas if there is one, and otherwise the lowest, preferring those without side reactions. Each saddle has a negative curvature in DFT, and was followed down on both sides. A lower path, or another reaction altogether, may exist. Any barrier between the gas and the path's start wasn't searched for in DFT.", "zero_point_terms": "They are harmonic, from the vibrations of 13 atoms at and around the reacting bonds, with all the others held. Each is for r²SCAN+rVV10's own states, and needn't suit a method whose value is between others. None is given for a value whose free molecule isn't wholly among those atoms.", "warnings": "The optimiser's points go through the program's interface for dynamics, which can warn of a trajectory's energy whenever the search jumps to an unrelated structure. A real change of electronic state at a given structure shows against its single point, and is then listed as a doubt."}, "known_errors": ["This sort of step missed our check against measurements. Against 3 measured activation energies of hydrides' and HCl's sticking on Si(001) and Ge(001), with zero-point terms added and the lowest of our mechanisms for each, r²SCAN+rVV10 was off by 0.33 eV on average (98% of their mean size), and too low in each. On the same structures the error was 0.26 eV (77%) in HSE06-D3(BJ), 0.21 eV (62%) in rev-vdW-DF2, 0.19 eV (57%) in RPBE. An apparent activation energy of sticking is only a rough measure of the saddle's energy from the gas.", "In 94 random steps of this kind, a second search with two to four times the tries found a path more than 0.1 eV lower, or one with no barrier, in 6, where barriers averaged 1.0 eV. Six slower ones hadn't ended, and neither search can find a mechanism that wasn't among its routes.", "On our structures, mostly of non-metals, VASP's single points repeated 133 of r²SCAN+rVV10's barriers to 0.008 eV on average (1% of their mean size), and 159 reaction energies to 0.012 eV (1%). A finer k-mesh moved such values by under 0.01 eV on average (under 1%), and by 0.17 eV at most.", "Energies are electronic ones, extrapolated to no smearing, with no zero-point, thermal or entropy terms and no spin–orbit coupling. They hold for this slab and coverage, and the slab's size wasn't varied for this case."], "reacting_bonds": {"site_and_mechanism": "CH(CH₃)₂ goes to the Si atom and H to the C atom", "bonds_to_form": ["C223–Si15", "H232–C30"], "bonds_to_break": ["C223–H232"]}, "outcome": "One saddle was found on the path.", "values": [{"quantity": "barrier", "definition": "The energy of the saddle less that of the path's start.", "eV": {"r²SCAN+rVV10": 1.16, "HSE06-D3(BJ)": 1.14, "rev-vdW-DF2": 1.17, "RPBE": 1.43, "ωB97M-V": 1.27}, "agreement": "The slab's 4 methods with dispersion span 0.13 eV, or 11% of r²SCAN+rVV10's value.", "zero_point_term_to_add_eV": {"r²SCAN+rVV10": -0.11}}, {"quantity": "saddle's energy from the gas", "definition": "The energy of the saddle less that of the reactants apart. It's negative where the saddle lies below the gas's level.", "eV": {"r²SCAN+rVV10": 0.73, "HSE06-D3(BJ)": 0.66, "rev-vdW-DF2": 0.79, "RPBE": 1.6, "ωB97M-V": 0.82}, "agreement": "The slab's 4 methods with dispersion agree on the sign, and span 0.16 eV, or 22% of r²SCAN+rVV10's value. RPBE, without dispersion, has the same sign as r²SCAN+rVV10."}, {"quantity": "reverse barrier", "definition": "The energy of the saddle less that of the path's end.", "eV": {"r²SCAN+rVV10": 3.45, "HSE06-D3(BJ)": 3.49, "rev-vdW-DF2": 3.35, "RPBE": 3.34, "ωB97M-V": 3.69}, "agreement": "The slab's 4 methods with dispersion span 0.34 eV, or 10% of r²SCAN+rVV10's value.", "zero_point_term_to_add_eV": {"r²SCAN+rVV10": -0.13}}, {"quantity": "largest rise", "definition": "Each method's own largest rise from one state to a later one, between the reactants and the products, among the states that it calculated. In r²SCAN+rVV10 it's from the path's start to the saddle.", "eV": {"r²SCAN+rVV10": 1.16, "HSE06-D3(BJ)": 1.14, "rev-vdW-DF2": 1.17, "RPBE": 1.6, "ωB97M-V": 1.27}, "agreement": "The slab's 4 methods with dispersion span 0.13 eV, or 11% of r²SCAN+rVV10's value.", "zero_point_term_to_add_eV": {"r²SCAN+rVV10": -0.11}}, {"quantity": "adsorption energy", "definition": "The energy of the path's start less that of the reactants apart. It's negative where the gas binds, before it reacts. Only places near the reacting sites were searched.", "eV": {"r²SCAN+rVV10": -0.42, "HSE06-D3(BJ)": -0.48, "rev-vdW-DF2": -0.39, "RPBE": 0.16, "ωB97M-V": -0.45}, "agreement": "The slab's 4 methods with dispersion agree on the sign, and span 0.09 eV, or 21% of r²SCAN+rVV10's value. RPBE, without dispersion, has the opposite sign to r²SCAN+rVV10."}, {"quantity": "reaction energy", "definition": "The energy of the path's end less that of the reactants apart. It's negative where the step releases energy. The product is the minimum in which this path ends, and may not be the lowest.", "eV": {"r²SCAN+rVV10": -2.71, "HSE06-D3(BJ)": -2.83, "rev-vdW-DF2": -2.57, "RPBE": -1.75, "ωB97M-V": -2.87}, "agreement": "The slab's 4 methods with dispersion agree on the sign, and span 0.30 eV, or 11% of r²SCAN+rVV10's value. RPBE, without dispersion, has the same sign as r²SCAN+rVV10."}], "rate_constants": {"about": "log₁₀ of rates in s⁻¹ over one saddle at one site, by harmonic transition-state theory. Each takes its method's energies, and r²SCAN+rVV10's quantum vibrations of the atoms that the zero-point terms cover, with those under 50 cm⁻¹ raised to that. The spread is that of the methods with dispersion. It isn't the whole error, since tunnelling, other paths, anharmonic motion and the other atoms' entropy are left out. None is given where a barrier is too low for the theory, or from a molecule that the method binds by under 3kT. They haven't been checked against measurements, and aren't rates of growth or etching.", "tables": [{"of": "From the path's start over the saddle. The molecule can desorb instead, so this doesn't rank gases by how readily they react.", "rates": [{"celsius": 1100, "log10_per_second": {"r²SCAN+rVV10": 9.1, "HSE06-D3(BJ)": 9.2, "rev-vdW-DF2": 9.1, "RPBE": null, "ωB97M-V": 8.7}, "spread_in_decades": 0.5}, {"celsius": 1350, "log10_per_second": {"r²SCAN+rVV10": 9.8, "HSE06-D3(BJ)": 9.8, "rev-vdW-DF2": null, "RPBE": null, "ωB97M-V": 9.4}}, {"celsius": 1600, "log10_per_second": {"r²SCAN+rVV10": null, "HSE06-D3(BJ)": 10.3, "rev-vdW-DF2": null, "RPBE": null, "ωB97M-V": null}}]}, {"of": "Backwards from the path's end over the saddle.", "rates": [{"celsius": 1100, "log10_per_second": {"r²SCAN+rVV10": 1.2, "HSE06-D3(BJ)": 1.0, "rev-vdW-DF2": 1.5, "RPBE": 1.6, "ωB97M-V": 0.3}, "spread_in_decades": 1.2}, {"celsius": 1350, "log10_per_second": {"r²SCAN+rVV10": 3.1, "HSE06-D3(BJ)": 3.0, "rev-vdW-DF2": 3.4, "RPBE": 3.4, "ωB97M-V": 2.3}, "spread_in_decades": 1.1}, {"celsius": 1600, "log10_per_second": {"r²SCAN+rVV10": 4.5, "HSE06-D3(BJ)": 4.4, "rev-vdW-DF2": 4.8, "RPBE": 4.8, "ωB97M-V": 3.8}, "spread_in_decades": 1.0}]}]}, "states": {"about": "All of these are r²SCAN+rVV10's, unless a key names another method. An atom's number is its place in the cell, and a bonded neighbour is any atom within about 1.3 times the sum of the covalent radii, which at a saddle can be a mere contact. Energies count from the surface before the step, with any arriving gas far away. An imaginary wavenumber is from DFT's curvature along a direction that the optimiser's model gave, so its size is a lower limit. Stiff vibrations are the harmonic ones above 1300 cm⁻¹, of the atoms around the reacting bonds alone. Bader's charges are left out where their basins were doubtful, and on a slab with covalent bonds between like atoms, where their signs can mislead. Löwdin's are on another scale, and are too positive by the electrons that their orbitals miss, as their mean shows. A slab's gap and edges are those of the whole thin slab at its k-points, surface states and underside included, so they aren't the material's own. Those points omit Γ, so they can overstate even the slab's gap, and serve only to compare states. Where a molecule has no bound empty level, its LUMO is a state of its box. The dipole is the whole cell's, and is positive where its positive end is on top.", "in_order": [{"state": "the surface before the step", "is": "a minimum", "bonded_neighbours_Å": {"Si15": "C30 1.73, C31 1.83, C27 1.84", "C30": "Si15 1.73, Si14 1.83, Si46 1.84"}, "loewdin_charges_e": {"Si15": 1.16, "C30": -1.04, "mean of all atoms": 0.04}, "gap_eV": {"r²SCAN+rVV10": 2.05, "HSE06-D3(BJ)": 2.69}, "band_edges_from_the_vacuum_eV": {"r²SCAN+rVV10": {"highest_filled": -5.47, "lowest_empty": -3.43}, "HSE06-D3(BJ)": {"highest_filled": -5.84, "lowest_empty": -3.14}}, "dipole_e_Å": -2.35}, {"state": "the arriving gas", "is": "a molecule of C₃H₈", "lengths_Å": {"C223–H232": 1.09}, "stiff_vibrations_per_cm": [1319, 1359, 1495, 3012, 3046], "bonded_neighbours_Å": {"C223": "H232 1.09, H233 1.09, C228 1.52, C224 1.52", "H232": "C223 1.09"}, "loewdin_charges_e": {"C223": -0.24, "H232": 0.18, "mean of all atoms": 0.03}, "homo_lumo_gap_eV": {"r²SCAN+rVV10": 7.92, "HSE06-D3(BJ)": 8.3}}, {"state": "the path's start", "is": "a minimum", "energy_eV": -0.42, "lengths_Å": {"C223–Si15": 2.93, "H232–C30": 3.13, "C223–H232": 1.13}, "stiff_vibrations_per_cm": [1343, 1413, 2653, 3073], "bonded_neighbours_Å": {"Si15": "C30 1.74, C31 1.84, C27 1.85", "C30": "Si15 1.74, Si14 1.82, Si46 1.84", "C223": "H233 1.09, H232 1.13, C228 1.52, C224 1.52", "H232": "C223 1.13"}, "loewdin_charges_e": {"Si15": 1.15, "C30": -1.06, "C223": -0.17, "H232": 0.11, "mean of all atoms": 0.04}, "gap_eV": {"r²SCAN+rVV10": 2.3, "HSE06-D3(BJ)": 2.94}, "dipole_e_Å": -2.01}, {"state": "the saddle", "is": "a saddle", "energy_eV": 0.73, "lengths_Å": {"C223–Si15": 2.24, "H232–C30": 1.64, "C223–H232": 1.32}, "angles_deg": {"H232–C223–Si15": 47, "C223–H232–C30": 159}, "imaginary_wavenumber_per_cm": 1132, "stiff_vibrations_per_cm": [1309, 1772, 2961], "bonded_neighbours_Å": {"Si15": "H232 1.66, C30 1.79, C31 1.85, C27 1.88, C223 2.24", "C30": "Si15 1.79, Si14 1.82, Si46 1.83", "C223": "H233 1.10, H232 1.32, C228 1.52, C224 1.54, Si15 2.24", "H232": "C223 1.32, Si15 1.66"}, "loewdin_charges_e": {"Si15": 1.19, "C30": -1.08, "C223": -0.3, "H232": 0.26, "mean of all atoms": 0.04}, "gap_eV": {"r²SCAN+rVV10": 2.89, "HSE06-D3(BJ)": 3.49}, "dipole_e_Å": -1.98}, {"state": "the path's end", "is": "a minimum", "energy_eV": -2.71, "lengths_Å": {"C223–Si15": 1.91, "H232–C30": 1.1, "C223–H232": 3.04}, "stiff_vibrations_per_cm": [1322, 3006, 3008], "bonded_neighbours_Å": {"Si15": "C31 1.88, C30 1.89, C223 1.91, C27 1.91", "C30": "H232 1.10, Si14 1.87, Si46 1.88, Si15 1.89", "C223": "H233 1.10, C224 1.53, C228 1.54, Si15 1.91", "H232": "C30 1.10"}, "loewdin_charges_e": {"Si15": 1.11, "C30": -0.94, "C223": -0.34, "H232": 0.2, "mean of all atoms": 0.04}, "gap_eV": {"r²SCAN+rVV10": 3.36, "HSE06-D3(BJ)": 3.98}, "dipole_e_Å": -2.22}]}, "structures": {"about": "Positions in Å of the reacting groups and the atoms that hold them, with the vacuum along +z. The slab is periodic in its plane, so two bonded atoms may be printed a cell apart. The minima and saddles are r²SCAN+rVV10's.", "the path's start": "Si14 3.11 8.80 12.73; Si15 6.09 8.81 12.46; C27 6.16 6.99 12.15; C30 4.60 9.65 12.12; C31 7.69 9.64 12.11; Si46 4.61 9.77 10.29; C223 6.10 9.14 15.37; C224 6.72 8.36 16.52; H225 6.42 7.31 16.49; H226 7.81 8.40 16.48; H227 6.40 8.78 17.47; C228 6.51 10.60 15.32; H229 6.06 11.12 14.48; H230 6.19 11.10 16.24; H231 7.60 10.70 15.26; H232 6.45 8.62 14.43; H233 5.02 9.04 15.37", "the saddle": "Si14 3.11 8.79 12.71; Si15 6.11 8.83 12.61; C27 6.17 7.00 12.20; C30 4.60 9.65 12.10; C31 7.69 9.64 12.12; Si46 4.60 9.77 10.27; C223 5.90 9.62 14.69; C224 6.35 8.37 15.46; H225 5.69 7.51 15.29; H226 7.37 8.08 15.20; H227 6.34 8.59 16.53; C228 6.79 10.83 14.97; H229 6.50 11.69 14.37; H230 6.71 11.11 16.03; H231 7.84 10.60 14.78; H232 5.27 9.90 13.57; H233 4.89 9.84 15.07", "the path's end": "Si14 3.06 8.77 12.73; Si15 6.15 8.80 12.82; C27 6.15 7.01 12.16; C30 4.61 9.64 12.12; C31 7.69 9.64 12.12; Si46 4.61 9.74 10.25; C223 6.03 9.07 14.70; C224 6.66 8.10 15.69; H225 6.29 7.08 15.57; H226 7.75 8.07 15.61; H227 6.42 8.42 16.71; C228 6.48 10.51 15.01; H229 6.03 11.25 14.34; H230 6.19 10.78 16.03; H231 7.56 10.61 14.94; H232 4.59 10.66 12.53; H233 4.95 9.03 14.87"}, "run_times": ["relaxations with the learned potential PET-MAD and D3(BJ) (222 atoms): 56 s on 8 vCPUs (AMD EPYC).", "search for the step's paths with the learned potential PET-MAD and D3(BJ) (233 atoms): 7,302 s on 16 vCPUs (AMD EPYC).", "r²SCAN+rVV10 relaxation in our DFT code, with the learned potential PET-MAD choosing the steps, 4 runs (222 to 233 atoms): 106 to 128 s each on 16 vCPUs (AMD EPYC, Intel Xeon).", "r²SCAN+rVV10 single point in our DFT code, with a search for lower electronic states, 7 runs (222 to 233 atoms): 154 to 350 s each on 16 vCPUs (AMD EPYC).", "r²SCAN+rVV10 relaxation of a molecule in our DFT code, with the learned potential PET-MAD choosing the steps (11 atoms): 15 s on 8 vCPUs (AMD EPYC).", "r²SCAN+rVV10 single point of a molecule in our DFT code, with a search for lower electronic states (11 atoms): 20 s on 8 vCPUs (AMD EPYC).", "r²SCAN+rVV10 search for saddles and their ends in our DFT code, with the learned potential PET-MAD choosing the steps (233 atoms): 1,514 s on 16 vCPUs (AMD EPYC).", "rev-vdW-DF2 single point of a molecule in our DFT code, with a search for lower electronic states (11 atoms): 13 s on 8 vCPUs (AMD EPYC).", "RPBE single point of a molecule in our DFT code, with a search for lower electronic states (11 atoms): 7 s on 8 vCPUs (AMD EPYC).", "HSE06-D3(BJ) single point of a molecule in our DFT code, with a search for lower electronic states (11 atoms): 15 s on 8 vCPUs (AMD EPYC).", "ωB97M-V single point of a molecule in our DFT code, with a search for lower electronic states (11 atoms): 43 s on 8 vCPUs (AMD EPYC).", "rev-vdW-DF2 single point in our DFT code, with a search for lower electronic states (222 atoms): 166 s on 16 vCPUs (AMD EPYC).", "RPBE single point in our DFT code, with a search for lower electronic states (222 atoms): 123 s on 16 vCPUs (AMD EPYC).", "HSE06-D3(BJ) single point in our DFT code, with a search for lower electronic states (222 atoms): 24 s on one H200.", "ωB97M-V single point in our DFT code, with a search for lower electronic states (222 atoms): 98 s on one H200.", "rev-vdW-DF2 single points on 3 structures in our DFT code, with a search for lower electronic states (233 atoms): 470 s on 16 vCPUs (AMD EPYC).", "RPBE single points on 3 structures in our DFT code, with a search for lower electronic states (233 atoms): 367 s on 16 vCPUs (AMD EPYC).", "HSE06-D3(BJ) single points on 3 structures in our DFT code, with a search for lower electronic states (233 atoms): 87 s on one H200.", "ωB97M-V single points on 3 structures in our DFT code, with a search for lower electronic states (233 atoms): 251 s on one H200.", "r²SCAN+rVV10 force constants by finite differences in our DFT code, 4 runs (222 to 233 atoms): 1,225 to 2,420 s each on 16 vCPUs (AMD EPYC).", "r²SCAN+rVV10 force constants by finite differences in our DFT code (11 atoms): 82 s on 8 vCPUs (AMD EPYC)."]}